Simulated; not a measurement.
{"formula": "La2GaAlO6", "space_group": "C2/m", "property": "Seebeck coefficient against doping and temperature", "of": {"carriers": "holes"}, "method": {"name": "Boltzmann equation at a constant relaxation time, on HSE06's bands with spin–orbit coupling, as our own script fitted them to its levels and r²SCAN's", "program": "The DFT code and BoltzTraP2 26.3.1", "known_error": "In our only tests with gaps over 1 eV in r²SCAN, on three oxides and TiCoSb, whose gaps reach 2.2 eV, it fell short of all 14 measured coefficients, typically by a third."}, "notes": ["BoltzTraP2 interpolated the bands from 483 k-points that symmetry leaves distinct, and misses further points near the edges by about 3 meV.", "Each mass is that of one parabolic band with as many holes and the same conductivity or Seebeck coefficient.", "The values without an axis are for grains of all orientations side by side. In so low a symmetry the axes are the conductivity's principal ones, which are found anew at each doping and temperature.", "While one sign of carrier conducts, the coefficient depends on how the relaxation time changes with energy, and not on its length. The second set of values has scattering in proportion to the density of states, which in doped crystals missed measurements by more, nearly always falling short, and sometimes had the wrong sign.", "Doping only moves the Fermi level in the static crystal's bands, which is crude at 10²¹ per cm³. Phonon drag and polarons are left out, and whether the crystal can be so doped or so heated isn't calculated.", "The remaining notes are on the crystal's structure and ground state.", "The gap in r²SCAN is typically 20 to 30% too narrow, by our tests."], "caution": "Some of these results are doubtful; see the notes after them.", "values": {"net_doping_per_cm3": [1e+18, 1e+19, 1e+20, 1e+21], "seebeck_coefficient_microvolt_per_K": {"300 K": [724, 526, 335, 172], "600 K": [828, 629, 432, 239], "900 K": [868, 670, 472, 275]}, "seebeck_coefficient_with_scattering_by_density_of_states_microvolt_per_K": {"300 K": [596, 399, 212, 74], "600 K": [736, 538, 342, 164], "900 K": [810, 611, 414, 225]}, "seebeck_coefficient_by_axis_microvolt_per_K": {"best conducting": {"300 K": [746, 548, 352, 174], "600 K": [829, 631, 433, 237], "900 K": [867, 669, 471, 273]}, "second": {"300 K": [706, 509, 319, 169], "600 K": [824, 626, 428, 237], "900 K": [868, 670, 472, 275]}, "third": {"300 K": [705, 508, 319, 172], "600 K": [830, 631, 434, 244], "900 K": [872, 673, 475, 278]}}, "conductivity_over_relaxation_time_1e18_per_ohm_m_s": {"300 K": [0.017, 0.17, 1.7, 16], "600 K": [0.013, 0.13, 1.3, 13], "900 K": [0.011, 0.11, 1.1, 10]}, "conductivity_over_relaxation_time_by_axis_1e18_per_ohm_m_s": {"best conducting": {"300 K": [0.024, 0.24, 2.4, 25], "600 K": [0.02, 0.2, 2.0, 19], "900 K": [0.016, 0.16, 1.6, 15]}, "second": {"300 K": [0.016, 0.16, 1.6, 14], "600 K": [0.012, 0.12, 1.1, 11], "900 K": [0.0092, 0.092, 0.92, 8.8]}, "third": {"300 K": [0.012, 0.12, 1.2, 10], "600 K": [0.0092, 0.092, 0.91, 8.6], "900 K": [0.0075, 0.075, 0.74, 7.2]}}, "fermi_level_below_the_valence_band_top_eV": {"300 K": [-0.14, -0.08, -0.01, 0.06], "600 K": [-0.36, -0.24, -0.12, 0.01], "900 K": [-0.6, -0.42, -0.24, -0.06]}, "conductivity_mass_in_electron_masses": {"300 K": [1.6, 1.6, 1.6, 1.7], "600 K": [2.1, 2.1, 2.1, 2.2], "900 K": [2.6, 2.6, 2.6, 2.7]}, "seebeck_mass_in_electron_masses": {"300 K": [6.0, 6.0, 6.2, 7.5], "600 K": [6.6, 6.7, 6.7, 6.7], "900 K": [6.1, 6.1, 6.1, 6.0]}, "highest_power_factor_over_relaxation_time_1e10_W_per_m_K2_s": {"300 K": 48, "600 K": 73, "900 K": 79}, "doping_at_that_power_factor_per_cm3": {"300 K": 1e+21, "600 K": 1e+21, "900 K": 1e+21}, "seebeck_coefficient_at_that_power_factor_microvolt_per_K": {"300 K": 172, "600 K": 239, "900 K": 275}, "gap_of_these_bands_eV": 5.32}, "structure": {"cell": {"a": 9.402, "b": 5.424, "c": 5.46, "beta": 125.44}, "sites": [["La", "4i", 0.2499, 0, 0.747], ["Ga", "2a", 0, 0, 0], ["Al", "2d", 0, 0.5, 0.5], ["O", "4i", 0.2546, 0, 0.1967], ["O", "8j", 0.0304, 0.2542, 0.2853]], "relaxed_in": "r²SCAN", "starting_structure": "a calculated one from the Alexandria database"}, "ground_state": {"method": "r²SCAN", "program": "dft", "energy_above_hull_meV_per_atom": 4, "magnetic_order": "none"}, "notes_on_the_results": {"notes": ["The bands are r²SCAN's, corrected by a fit to HSE06's own levels at 59 k-points. Near the edges the fit misses a point that is left out of it by about 6 meV, on average.", "The bands have a gap of 5.32 eV, against a gap of 4.39 eV in r²SCAN with spin–orbit coupling. HSE06 places f bands only roughly, so these results would be unreliable if the narrow f bands of La lay near a band edge, which this calculation doesn't tell.", "Within 0.3 eV of their top, the valence bands have maxima at the zone-boundary point k = (0.5, 0.5, −0.5) (2 valleys), at a point near k = (0.48, 0, −0.51) (2 valleys, 0.03 eV lower), at a point near k = (0.69, 0, 0) (2 valleys, 0.09 eV lower), at a point near k = (0.75, 0.18, −0.3) (2 valleys, 0.10 eV lower) and further off at other points. Here k is in the reciprocal axes of the conventional cell. Valleys with a barrier of under 15 meV between them count as one.", "The highest power factor is sought among the dopings of 10¹⁷ to 10²¹ per cm³ that give the coefficient the carriers' own sign, and leave the Fermi level within 0.5 eV of the gap. At 300, 600 and 900 K it is still rising at one of those limits.", "The remaining notes are on the crystal's structure and ground state.", "The crystal's relaxation began in space group P2_1/c with 20 atoms in the primitive cell, and ended within 0.03 Å of the higher symmetry of space group C2/m."]}, "run_times": {"this_property": ["r²SCAN+SOC single point with band energies, 7 runs (10 atoms, 72 k-points): from 7 s (bands at 6 k-points) to 28 s (bands at 152 k-points) on 16 vCPUs (Intel Xeon), summing to 1.9 min.", "Gaussian-process model of a hybrid's correction to the bands, 3 runs: 2 to 4 s each on 4 vCPUs (AMD EPYC), summing to 8 s.", "HSE06+SOC single point with band energies, 2 runs (10 atoms, 48 k-points, light settings): 1.7 min (bands at 23 k-points) and 2.4 min (bands at 19 k-points) on 16 vCPUs (Intel Xeon).", "BoltzTraP2, band interpolation and Boltzmann transport (10 atoms, 10 bands, 483 irreducible k-points): 12 s on 4 vCPUs (AMD EPYC).", "BoltzTraP2, band interpolation and search for valleys (10 atoms, 10 bands, 483 irreducible k-points): 6 s on 4 vCPUs (AMD EPYC).", "Together these used 97 vCPU-minutes."]}}